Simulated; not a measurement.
{"formula": "UAs2", "space_group": "P4/nmm", "property": "Bader charges", "method": {"name": "r²SCAN, with Bader's analysis of the density", "program": "our DFT code", "known_error": "In our tests on over 100 crystals, our DFT code's and VASP's mean charges of an element differed by 0.01 e in the median, and by about 0.3 e at most, in perchlorates, where our DFT code's match a calculation with all the electrons."}, "notes": ["Sites are numbered by element in the order of the structure's list, and are given only where an element's atoms differ by 0.05 e or more.", "A Bader charge is not an oxidation state: in a salt it's usually smaller, and in an alloy it also counts how the atoms share the space.", "Our own script averages the atoms' charges, and gives any maximum of the density on a bond between two like atoms of a non-metal or metalloid to those atoms.", "Electrons between the atoms, as in an electride, count as an atom's unless the density has a maximum there.", "The values leave out spin–orbit coupling.", "The remaining notes are on the crystal's structure and ground state.", "A partly filled 5f shell has several states in r²SCAN, and a calculation can end in one that is up to 0.1 eV per atom above the lowest, with another gap and another ranking of the magnetic orders. In our tests, r²SCAN's volumes for metals with moments on uranium ran from 4% too small to 7% too large.", "DFT can miss strong correlation in the 5f bands of uranium, so the real states at the Fermi level may be quite different.", "r²SCAN can give a metal moments that are too large, or that the real one lacks, and can choose the wrong order."], "caution": "The crystal's structure or ground state is in some doubt; see the notes after the results.", "structure": {"origin_choice": 2, "cell": {"a": 3.987, "c": 8.269}, "sites": [["U", "2c", 0.25, 0.25, 0.2823], ["As", "2a", 0.75, 0.25, 0], ["As", "2c", 0.25, 0.25, 0.6387]], "relaxed_in": "r²SCAN", "starting_structure": "a measured one from the Crystallography Open Database"}, "values": {"mean_charges_e": {"U": 1.68, "As": -0.84}, "charges_of_unlike_sites_e": {"As1": -0.53, "As2": -1.14}, "mean_basin_volumes_Å3": {"U": 19.9, "As": 22.9}}, "ground_state": {"method": "r²SCAN", "program": "our DFT code", "energy_above_hull_meV_per_atom": 0, "magnetic_order": "antiferromagnetic"}, "notes_on_the_results": {"notes": ["The remaining notes are on the crystal's structure and ground state.", "The ground state's moments on uranium are the spins alone, without the orbital moments that spin–orbit coupling brings. The real moments on uranium, and their order, may be quite different, and in many such metals they vanish.", "In its magnetic order, a distortion strains the crystal by up to 1.4% and shifts atoms by up to 0.05 Å, which is averaged out in the structure that is given."]}, "run_times": {"this_property": ["Our DFT code, r²SCAN single point with Bader charges (12 atoms, 324 k-points, spin-polarised): 90 s on 16 vCPUs (AMD EPYC)."]}}